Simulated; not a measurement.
{"formula": "La2B2C3", "space_group": "C2/m", "property": "Bader charges", "method": {"name": "r²SCAN, with Bader's analysis of the density", "program": "our DFT code", "known_error": "In our tests on over 100 crystals, our DFT code's and VASP's mean charges of an element differed by 0.01 e in the median, and by about 0.3 e at most, in perchlorates, where our DFT code's match a calculation with all the electrons."}, "notes": ["Sites are numbered by element in the order of the structure's list, and are given only where an element's atoms differ by 0.05 e or more.", "A Bader charge is not an oxidation state: in a salt it's usually smaller, and in an alloy it also counts how the atoms share the space.", "Our own script averages the atoms' charges, and gives any maximum of the density on a bond between two like atoms of a non-metal or metalloid to those atoms."], "caution": "The crystal's structure or ground state is in some doubt; see the notes after the results.", "structure": {"cell": {"a": 14.184, "b": 3.921, "c": 4.116, "beta": 94.01}, "sites": [["La", "4i", 0.352, 0, 0.7412], ["B", "4i", 0.0791, 0, 0.8067], ["C", "2a", 0, 0, 0], ["C", "4i", 0.1727, 0, 0.7084]], "relaxed_in": "r²SCAN", "starting_structure": "a calculated one from the Alexandria database"}, "values": {"mean_charges_e": {"La": 1.84, "B": 1.74, "C": -2.39}, "charges_of_unlike_sites_e": {"C1": -2.61, "C2": -2.28}, "mean_basin_volumes_Å3": {"La": 21.3, "B": 5.1, "C": 20.5}}, "ground_state": {"method": "r²SCAN", "program": "our DFT code", "energy_above_hull_meV_per_atom": 59, "magnetic_order": "none"}, "notes_on_the_results": {"notes": ["The remaining notes are on the crystal's structure and ground state.", "In r²SCAN, a gap as narrow as this crystal's is often half the real one, or less."]}, "run_times": {"this_property": ["Our DFT code, r²SCAN single point with Bader charges (7 atoms, 800 k-points): 8 s on 16 vCPUs (Intel Xeon)."]}}